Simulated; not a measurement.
{"formula": "Cs2UBr6", "space_group": "Fm-3m", "property": "relaxed structure and formation energy", "method": {"name": "r²SCAN+U (U = 1 eV on uranium)", "program": "dft", "known_error": "On oxides and halides of Ce and uranium in our tests, it missed measured formation enthalpies by 0.04 eV per atom on average."}, "notes": ["The values with spin–orbit coupling rest on a further run, with no atom moved and the spins started along c. All the others leave it out.", "The hull is built from a list of measured and predicted phases of these elements, in the same method. Most of those were relaxed by a learned potential and then loosely by DFT, which in a few left the potential's cell as it was.", "The energies of the metals with a U, and of O₂, F₂ and Cl₂, each have a shift that is fitted to measured formation enthalpies.", "The formation energy is relative to bcc Cs, uranium's fitted energy and solid Br₂.", "The moments on uranium are the spins alone, without the orbital moment, which opposes the spin and is usually as large or larger. The real moments on uranium, and their order, may be quite different, or they may vanish.", "Uranium has no stable isotope, so this crystal is radioactive.", "The formation energy isn't corrected for spin–orbit coupling.", "In our tests on UO₂, CeO₂ and CeF₃, the gap in r²SCAN+U was about 1 to 3 eV too narrow (against the measured gaps in Chen and Kaltsoyannis, J. Phys. Chem. C 126, 11426, 2022; Lukens et al., Chemical Science, 2023; and Itoh et al., Journal of Luminescence, 2009).", "With spin–orbit coupling a gap in r²SCAN+U is usually too narrow, so it needn't be nearer the real one than the gap without.", "r²SCAN+U can choose the wrong magnetic order, or give one to a crystal that really has none.", "With a U, an order of the f orbitals can distort a crystal far more than it really does."], "caution": "Some of these results are doubtful; see the notes after them.", "structure": {"cell": {"a": 11.227}, "sites": [["Cs", "8c", 0.25, 0.25, 0.25], ["U", "4a", 0, 0, 0], ["Br", "24e", 0.2482, 0, 0]], "relaxed_in": "r²SCAN+U (U = 1 eV on uranium)", "before_relaxation": {"source": "a calculated one from the Materials Project", "space_group": "I4/mmm", "cell": {"a": 7.944, "c": 11.148}, "sites": [["Cs", "4d", 0, 0.5, 0.25], ["U", "2a", 0, 0, 0], ["Br", "4e", 0, 0, 0.2477], ["Br", "8h", 0.2479, 0.2479, 0]]}}, "values": {"formation_energy_eV_per_atom": -1.912, "energy_above_hull_meV_per_atom": 0, "band_gap_eV": 1.7, "gap_is_direct": false, "least_direct_gap_eV": 1.81, "density_g_per_cm3": 4.62, "volume_Å3_per_atom": 39.31, "magnetic_order": "ferromagnetic", "kind_of_order_is_decided_in_this_method": false, "net_moment_μB_per_formula_unit": 2.0, "band_gap_with_spin_orbit_eV": 1.57, "dimensions_of_bonding": 3, "is_polar": false, "nearest_neighbours_Å": {"U–Br": 2.79, "Cs–Br": 3.97}, "neighbours": {"Cs": "12 Br at 3.97 Å [CsBr₁₂ cuboctahedron]", "U": "6 Br at 2.79 Å [UBr₆ octahedron]", "Br": "1 U at 2.79 Å and 4 Cs at 3.97 Å"}, "lowest_mixture_of_other_formulas": [{"formula": "Cs3UBr6", "space_group": "P2_1/c", "share_of_atoms": 0.556, "formation_energy_eV_per_atom": -2.001, "structure_is_by_analogy": true}, {"formula": "CsUBr6", "space_group": "R-3m", "share_of_atoms": 0.444, "formation_energy_eV_per_atom": -1.62, "structure_is_by_analogy": true}], "energy_above_that_mixture_meV_per_atom": -81}, "notes_on_the_results": {"notes": ["DFT reaches this structure both by itself and after a learned potential has taken the relaxation's first steps. No distortion of lower symmetry was looked for, except any that an order of spins or orbitals brings, so the crystal may be unstable against one.", "Another state ties with parallel spins, which are shown by convention.", "The crystal's relaxation began in space group I4/mmm with 9 atoms in the primitive cell, and ended within 0.03 Å of the higher symmetry of space group Fm-3m.", "Another structure of this formula, one from the Materials Project in space group I4/mmm, is level with the crystal, and has nearly the same volume.", "The relaxed crystal is itself among the listed phases, and the Materials Project or the COD lists a sample in that entry's space group, which needn't be the relaxed crystal's.", "The magnetic order is undecided, since the lowest states are too close to rank with confidence. The spins lie 7.9 Å or more apart and hardly couple, so they would be paramagnetic at all but the lowest temperatures.", "The gap depends on the order: in r²SCAN+U and on the same k-points, another state, with opposed spins and no net moment, has a gap that is 0.09 eV wider.", "An order of the f orbitals strains the crystal by up to 0.4% and shifts atoms by up to 0.01 Å, which is averaged out in the structure that is given.", "Occupations of the f shells' natural orbitals, out of 1 for each spin, with U = 1 eV on uranium: U, majority 1.00 × 2, 0.16 × 2, 0.07, 0.04 × 2 and minority 0.09 × 3, 0.04 × 2, 0.03, 0.00. These 5f orbitals are found without spin–orbit coupling, which would mix them, so the real states are combinations of them.", "The electrons with a U may settle in several states, and this is the lowest that a search found in this cell. The orbitals with a U have less symmetry than the starting structure, and the atoms were free to follow.", "Both edges of the gap belong to the majority spin. The least direct gap within one spin lies at L."]}, "run_times": {"relaxation_and_ground_state": ["r²SCAN+U single point, 16 runs: from 8 s (9 atoms, 3×3×3 k-mesh, light settings) to 41 s (9 atoms, 3×3×3 k-mesh, spin-polarised) on 4 vCPUs (AMD EPYC), summing to 5.8 min.", "r²SCAN+U single point, 2 runs (18 atoms, spin-polarised, light settings): 14 s (16 k-points) and 14 s (18 k-points) on 16 vCPUs (AMD EPYC).", "r²SCAN+U search for the lowest filling of the orbitals, 5 runs (9 atoms, 2×2×2 k-mesh, spin-polarised, light settings): 13 to 86 s each on 4 vCPUs (AMD EPYC), summing to 4.6 min.", "r²SCAN+U relaxation, 3 runs (9 atoms, spin-polarised): from 44 s (16 k-points, 3 steps) to 4.3 min (3×3×3 k-mesh, 12 steps) on 4 vCPUs (AMD EPYC), summing to 5.9 min.", "r²SCAN+U relaxation, 4 runs (spin-polarised): from 52 s (9 atoms, 120 k-points, 2 steps) to 97 s (18 atoms, 64 k-points, 2 steps) on 16 vCPUs (AMD EPYC), summing to 4.4 min.", "r²SCAN+U single point with band energies, 3 runs (9 atoms, 128 k-points, spin-polarised): from 26 s (bands at 30 k-points) to 41 s (bands at 67 k-points) on 16 vCPUs (AMD EPYC), summing to 95 s.", "r²SCAN+U single point with band energies (9 atoms, 16 k-points, bands at 15 k-points, spin-polarised): 27 s on 4 vCPUs (AMD EPYC).", "r²SCAN+U+SOC single point with band energies, 2 runs (9 atoms, 16 k-points): 63 s (bands at 15 k-points) and 4.2 min (with a search for the band edges over many further k-points) on 16 vCPUs (AMD EPYC).", "Together these used 4.2 vCPU-hours."]}}